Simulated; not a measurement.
{"material": "amorphous SiO₂/largely crystalline HfO₂ with an oxide layer of 75% Sm and 25% Ti", "family": "dipole layers between amorphous silica and largely crystalline hafnia", "design": {"dopant": "Ti", "codopant": "Sm", "share": 75}, "added_cations_1e14_per_cm2": {"Sm": 5.44, "Ti": 1.81}, "method": "Learned potentials made this structure. NEP89 quenched the two films, and PET-MAD relaxed them, and then, with every mass set to 25 u, melted the middle of the stack at 5000 K, held it at 3200 K for 4.5 ps, cooled it to 1400 K in 9 ps and then to 100 K, and relaxed it. r²SCAN in our DFT code at 500 eV (PAW, Γ point, dipole correction) then relaxed it for up to 12 steps, towards 0.12 eV/Å. Atoms tagged 0 stayed where the potentials put them, and those tagged 2 moved as one body. The undoped stacks' and crystalline oxides' values were calculated beforehand in our DFT code, with the same PAW files. A threshold shift is the vacuum step of a blank, which is the same stack with a layer of HfO₂, less this stack's. The learned potential is poor for open 4f shells, so it melted Y in place of Sm, and only the DFT relaxation tells the two apart. There Sm is trivalent, with its 4f electrons held in the core, so their levels are left out of the gap.", "check_against_measurements": "This method missed its check: for six elements, differences between mean shifts were 0.32 V off, where 0.25 was allowed and predicting no change gives 0.44. That supports a large change's direction, and not its size. The other quantities are unchecked. No measured shift was compared for Sm. Measured with Ti alone, in other stacks: about +0.25 V for 1 nm of its oxide (Maeng et al., Applied Physics Letters 96, 082905, 2010).", "limits": "There is no silicon channel, gate metal or fixed charge, and the layer was put at the interface by hand. The potentials have no explicit long-range electrostatics. PET-MAD's energies favour large dipoles more than r²SCAN's do, so it probably exaggerates differences between layers. The slab's free faces can set its gap. The melt's height is fixed by an assumed volume for each oxide, which the added thickness mostly repeats.", "note": "This is one small glass. Its step scatters from glass to glass by 0.6 to 1.2 V, depending on the layer, so only the mean of many is a prediction. A state's shares are as our DFT code divides it among the atoms, and another division would give other shares.", "caution": "Some of these results are doubtful; see the notes after them.", "zero_of_the_shifts": "The blank only adds HfO₂ to HfO₂, which should shift nothing, yet its vacuum step lies 0.26 ± 0.05 V from that of the stack with no layer, for an unknown cause. So the zero of these shifts is unsure by about that much, and those from the blank were mostly more negative than the measured ones.", "threshold_shift_of_all_cells_V": {"mean": -0.375, "standard_error": 0.073, "cells": 128, "mean_from_the_stack_with_no_layer": -0.11}, "r2SCAN": {"vacuum_step_hafnia_less_silica_eV": -1.375, "slab_gap_eV": 3.524, "highest_filled_state_shares": {"Si": 0.0, "O": 0.95, "Hf": 0.04, "Sm": 0.0, "Ti": 0.0}, "lowest_empty_state_shares": {"Si": 0.0, "O": 0.21, "Hf": 0.05, "Sm": 0.0, "Ti": 0.74}, "threshold_shift_V": -0.319, "largest_force_left_eV_per_angstrom": 0.434, "dopants": {"Sm": {"effective_coordination_number": 5.78, "oxygen_bond_angstrom": 2.371, "share_of_its_oxygens_on_Si": 0.41, "share_of_its_oxygens_on_Hf": 0.63}, "Ti": {"effective_coordination_number": 4.93, "oxygen_bond_angstrom": 1.916, "share_of_its_oxygens_on_Si": 0.36, "share_of_its_oxygens_on_Hf": 0.55}}, "Si_O_Si_bridges": 42, "oxygens_on_one_Si": 12, "O_O_bonds": 0}, "structure_from_the_learned_potentials": {"cell_angstrom": [10.5, 10.5, 29.0], "elements": "Si O O O O O Si O O O O O Si Si O Si O O O Si O O O Si O Si Si Si O O Si Si O Si Si Si O O O Si Si O Si O O Si O O O O O Si O Si O O O O Si O Si O Si O O O O O O O O O O O O O O O Hf Hf O O O O O Hf Hf Hf Hf O O O O O O O Hf O Hf Hf O Hf O Hf Hf O O O O O Hf O O O O O O Hf O O O Hf O O Hf Hf O Hf O O Hf O Hf Hf O Hf O O O O O O Hf Hf O Sm O Sm O O Sm O Sm Sm O Ti O O Sm O O Ti O O O", "tags": "110111110011111110000100100001110110001000001000001010101010001011100111111222121221212111212211212222212221112112122112121111122212212211122211111111111111111111111", "positions_angstrom": [[6.92, 3.079, 11.967], [3.204, 6.484, 13.342], [5.498, 1.942, 7.742], [7.123, 8.915, 13.129], [6.718, 4.738, 15.722], [3.579, 8.121, 9.726], [2.542, 6.925, 9.372], [3.554, 1.529, 16.619], [8.62, 5.064, 6.642], [3.021, 6.167, 7.948], [10.144, 1.784, 10.25], [7.052, 4.332, 10.955], [4.917, 8.634, 10.456], [7.028, 5.054, 14.179], [2.658, 4.096, 12.191], [9.986, 0.624, 16.536], [7.751, 6.82, 11.577], [2.45, 4.68, 5.739], [6.457, 4.384, 7.971], [3.416, 8.642, 6.203], [3.221, 0.674, 7.382], [8.281, 5.869, 9.164], [1.993, 8.897, 6.999], [6.089, 3.212, 6.919], [9.535, 4.916, 11.297], [8.752, 9.887, 7.264], [2.376, 6.126, 6.433], [6.188, 8.374, 7.754], [5.011, 3.895, 5.916], [3.788, 1.655, 9.856], [2.28, 5.688, 12.313], [4.641, 1.211, 11.161], [9.232, 0.253, 5.964], [8.139, 5.509, 10.714], [9.93, 4.879, 12.868], [0.744, 7.982, 7.525], [3.233, 3.182, 7.734], [9.786, 8.64, 7.436], [1.082, 7.572, 9.055], [7.53, 5.58, 7.758], [8.826, 3.444, 6.543], [0.48, 1.343, 7.582], [0.002, 1.269, 6.022], [3.533, 9.895, 5.172], [2.365, 6.085, 10.735], [3.462, 3.5, 6.135], [7.404, 2.807, 6.072], [4.726, 8.61, 7.136], [8.807, 0.345, 8.583], [3.287, 2.171, 5.228], [5.847, 1.026, 15.2], [3.953, 1.818, 8.283], [9.886, 0.445, 13.333], [2.821, 0.724, 5.775], [10.437, 3.429, 13.389], [9.991, 2.781, 5.615], [3.963, 1.745, 12.524], [9.069, 2.975, 8.085], [6.65, 7.521, 12.55], [6.768, 6.92, 7.336], [9.789, 1.638, 8.642], [0.836, 6.633, 6.595], [2.66, 2.659, 12.881], [7.237, 9.408, 7.09], [4.758, 10.115, 11.094], [8.248, 2.284, 12.387], [8.588, 5.25, 13.743], [3.229, 7.18, 5.522], [1.272, 0.677, 5.261], [0.65, 1.701, 16.157], [6.239, 6.446, 13.77], [6.107, 8.613, 9.35], [3.774, 5.253, 20.107], [1.233, 8.741, 20.19], [6.378, 1.631, 19.89], [10.173, 5.277, 23.778], [2.116, 5.282, 23.818], [7.684, 3.534, 22.01], [2.534, 1.873, 18.375], [0.968, 0.027, 23.398], [6.604, 10.489, 17.889], [10.21, 3.526, 21.821], [2.117, 8.776, 23.818], [6.053, 1.967, 11.19], [4.917, 5.288, 23.759], [0.09, 0.043, 19.821], [3.548, 8.781, 22.283], [10.42, 3.674, 19.624], [2.674, 5.271, 18.307], [3.838, 8.752, 20.23], [4.919, 1.788, 23.761], [1.664, 10.474, 18.395], [10.21, 7.028, 21.822], [4.959, 7.033, 21.801], [1.038, 5.479, 19.508], [6.302, 5.108, 19.776], [8.801, 5.284, 22.306], [5.548, 8.533, 16.064], [8.8, 1.784, 22.305], [0.968, 7.029, 23.4], [7.686, 7.036, 22.01], [6.209, 0.036, 23.393], [4.918, 8.786, 23.757], [4.589, 10.302, 16.191], [0.969, 3.528, 23.4], [2.43, 0.028, 22.0], [4.958, 3.532, 21.805], [6.468, 3.087, 17.845], [9.195, 8.883, 20.171], [3.958, 3.624, 18.122], [6.21, 3.535, 23.393], [9.091, 5.349, 20.092], [6.342, 8.584, 19.583], [7.358, 5.286, 23.822], [6.112, 6.698, 17.825], [2.432, 3.532, 22.003], [10.173, 8.784, 23.777], [7.017, 8.456, 17.499], [0.9, 7.789, 17.942], [2.119, 1.778, 23.817], [8.538, 1.213, 16.115], [6.21, 7.036, 23.39], [4.056, 9.947, 18.146], [3.491, 7.177, 18.28], [5.128, 6.894, 19.638], [7.874, 1.643, 18.418], [3.794, 1.718, 19.99], [3.549, 1.781, 22.286], [7.36, 1.788, 23.828], [7.682, 0.038, 22.011], [5.268, 3.389, 19.684], [7.357, 8.787, 23.823], [3.548, 5.283, 22.285], [5.317, 10.336, 19.683], [2.429, 7.031, 21.998], [8.8, 8.787, 22.304], [1.034, 1.944, 19.839], [9.101, 3.367, 18.149], [2.855, 5.407, 16.226], [4.957, 0.034, 21.804], [10.177, 1.778, 23.774], [10.208, 0.024, 21.818], [10.218, 7.173, 19.69], [10.044, 7.732, 16.45], [0.114, 9.763, 15.812], [1.555, 0.466, 14.527], [8.809, 7.184, 18.001], [7.665, 5.106, 18.031], [6.334, 3.758, 13.379], [2.608, 2.772, 14.493], [3.917, 7.138, 15.212], [1.402, 3.596, 17.887], [1.055, 4.041, 15.645], [5.163, 2.997, 16.009], [9.556, 0.259, 18.076], [2.472, 8.794, 18.827], [3.131, 9.416, 15.118], [9.022, 1.682, 20.155], [7.81, 10.462, 14.402], [5.29, 7.654, 11.672], [10.406, 5.936, 15.847], [10.063, 1.82, 12.17], [8.277, 8.678, 15.922], [0.758, 5.825, 12.979], [1.495, 1.588, 12.483]]}, "structure_after_r2SCAN": {"cell_angstrom": [10.5, 10.5, 29.0], "elements": "Si O O O O O Si O O O O O Si Si O Si O O O Si O O O Si O Si Si Si O O Si Si O Si Si Si O O O Si Si O Si O O Si O O O O O Si O Si O O O O Si O Si O Si O O O O O O O O O O O O O O O Hf Hf O O O O O Hf Hf Hf Hf O O O O O O O Hf O Hf Hf O Hf O Hf Hf O O O O O Hf O O O O O O Hf O O O Hf O O Hf Hf O Hf O O Hf O Hf Hf O Hf O O O O O O Hf Hf O Sm O Sm O O Sm O Sm Sm O Ti O O Sm O O Ti O O O", "tags": "110111110011111110000100100001110110001000001000001010101010001011100111111222121221212111212211212222212221112112122112121111122212212211122211111111111111111111111", "positions_angstrom": [[7.225, 2.67, 11.718], [3.421, 6.19, 13.283], [5.498, 1.942, 7.742], [7.274, 8.574, 12.809], [6.848, 4.338, 15.375], [3.562, 8.087, 9.719], [2.528, 6.892, 9.37], [3.711, 0.916, 16.103], [8.62, 5.064, 6.642], [3.021, 6.167, 7.948], [10.268, 1.755, 10.187], [7.587, 3.8, 10.634], [4.932, 8.487, 10.446], [7.197, 4.723, 13.868], [2.769, 3.91, 11.972], [10.351, -0.079, 16.114], [7.764, 6.347, 11.444], [2.45, 4.68, 5.739], [6.457, 4.384, 7.971], [3.416, 8.642, 6.203], [3.221, 0.674, 7.382], [8.423, 5.798, 9.077], [1.993, 8.897, 6.999], [6.089, 3.212, 6.919], [9.87, 4.802, 11.142], [8.752, 9.887, 7.264], [2.376, 6.126, 6.433], [6.188, 8.374, 7.754], [5.011, 3.895, 5.916], [3.883, 1.515, 9.841], [2.445, 5.5, 12.253], [4.824, 1.018, 11.058], [9.232, 0.253, 5.964], [8.414, 5.188, 10.552], [10.163, 4.627, 12.729], [0.744, 7.982, 7.525], [3.233, 3.182, 7.734], [9.786, 8.64, 7.436], [1.076, 7.557, 9.056], [7.53, 5.58, 7.758], [8.826, 3.444, 6.543], [0.48, 1.343, 7.582], [0.002, 1.269, 6.022], [3.533, 9.895, 5.172], [2.39, 6.018, 10.709], [3.462, 3.5, 6.135], [7.404, 2.807, 6.072], [4.726, 8.61, 7.136], [8.807, 0.345, 8.583], [3.287, 2.171, 5.228], [6.11, 0.736, 14.792], [3.953, 1.818, 8.283], [10.244, 0.068, 12.989], [2.821, 0.724, 5.775], [10.632, 3.136, 13.186], [9.991, 2.781, 5.615], [4.297, 1.698, 12.417], [9.069, 2.975, 8.085], [6.725, 7.182, 12.338], [6.768, 6.92, 7.336], [9.789, 1.638, 8.642], [0.836, 6.633, 6.595], [2.884, 2.481, 12.666], [7.237, 9.408, 7.09], [4.761, 9.921, 11.188], [8.413, 1.791, 12.366], [8.765, 4.928, 13.519], [3.229, 7.18, 5.522], [1.272, 0.677, 5.261], [0.95, 1.088, 15.846], [6.374, 6.126, 13.584], [6.115, 8.602, 9.345], [4.356, 4.673, 19.698], [1.747, 8.106, 19.781], [6.944, 1.09, 19.512], [10.739, 4.672, 23.367], [2.682, 4.678, 23.406], [8.25, 2.93, 21.598], [3.066, 1.12, 18.097], [1.534, -0.577, 22.987], [6.967, 10.032, 17.445], [10.776, 2.922, 21.41], [2.683, 8.172, 23.406], [6.315, 1.587, 10.935], [5.484, 4.684, 23.348], [0.509, -0.589, 19.385], [4.114, 8.177, 21.872], [10.93, 3.0, 19.229], [3.188, 4.626, 18.004], [4.363, 8.149, 19.791], [5.485, 1.184, 23.35], [2.019, 9.807, 17.952], [10.776, 6.424, 21.41], [5.525, 6.429, 21.39], [1.56, 4.876, 19.147], [6.844, 4.599, 19.288], [9.367, 4.68, 21.894], [6.119, 8.171, 15.738], [9.366, 1.18, 21.894], [1.534, 6.425, 22.989], [8.252, 6.432, 21.599], [6.775, -0.568, 22.982], [5.484, 8.182, 23.346], [5.162, 9.886, 15.949], [1.536, 2.924, 22.989], [2.996, -0.576, 21.588], [5.524, 2.927, 21.394], [6.99, 2.565, 17.447], [9.72, 8.269, 19.803], [4.447, 2.932, 17.769], [6.776, 2.931, 22.981], [9.639, 4.716, 19.665], [6.856, 8.096, 19.186], [7.924, 4.682, 23.411], [6.633, 6.272, 17.372], [2.998, 2.927, 21.592], [10.739, 8.18, 23.366], [7.589, 8.018, 17.13], [1.432, 7.128, 17.506], [2.686, 1.174, 23.406], [8.919, 0.595, 15.734], [6.776, 6.432, 22.979], [4.42, 9.689, 17.878], [4.018, 6.595, 17.823], [5.691, 6.365, 19.198], [8.339, 1.128, 17.948], [4.367, 1.133, 19.678], [4.116, 1.177, 21.874], [7.927, 1.183, 23.416], [8.248, -0.566, 21.6], [5.855, 2.859, 19.265], [7.924, 8.183, 23.412], [4.114, 4.679, 21.874], [5.83, 9.843, 19.328], [2.996, 6.427, 21.587], [9.366, 8.183, 21.893], [1.577, 1.241, 19.499], [9.701, 2.745, 17.638], [3.318, 4.673, 15.973], [5.523, -0.57, 21.393], [10.744, 1.174, 23.363], [10.774, -0.58, 21.407], [10.739, 6.531, 19.287], [10.468, 7.14, 16.072], [0.618, 9.149, 15.4], [2.236, -0.024, 14.351], [9.321, 6.752, 17.703], [8.232, 4.581, 17.409], [6.527, 3.504, 12.968], [2.897, 2.547, 14.271], [4.444, 6.649, 15.181], [1.937, 2.912, 17.684], [1.181, 3.4, 15.558], [5.108, 2.698, 15.51], [9.896, -0.472, 17.651], [2.935, 8.198, 18.432], [3.708, 8.878, 14.986], [9.57, 1.133, 19.694], [8.046, 10.349, 13.786], [5.338, 7.361, 11.514], [10.398, 5.222, 15.752], [10.389, 1.538, 12.05], [8.792, 8.087, 15.547], [0.942, 5.594, 12.991], [1.817, 1.339, 12.245]]}, "notes_on_the_results": {"known_limit": "Where our DFT code holds a lanthanide's 4f shell in the core, it uses pslibrary's PAW files with an added f projector. That projector was set by agreement with VASP, so a repeat in VASP isn't wholly independent. "}, "run_times": ["melt and quench of 2 cells with the learned potential PET-MAD, 64 runs (165 atoms): 2,816 to 5,030 s each on 4 vCPUs (AMD EPYC, Intel Xeon).", "r²SCAN relaxation in our DFT code, 128 runs (165 atoms): 167 to 1,316 s each on 16 vCPUs (AMD EPYC, Intel Xeon).", "HSE06 single point in our DFT code, 4 runs (165 atoms): 504 to 948 s each on 16 vCPUs (AMD EPYC, Intel Xeon)."]}